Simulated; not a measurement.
{"formula": "Tb(HCO2)3", "space_group": "R3m", "property": "electric field gradients and quadrupole couplings", "method": {"name": "r²SCAN", "program": "our DFT code", "known_error": "In our tests on 74 crystals, 83 quadrupole couplings of various elements lay typically 10% from the measured ones, and within 25% four times in five, though small ones can be far off."}, "notes": ["The gradients are for atoms at rest. Vzz is the tensor's principal value of largest size. A coupling is the size of eQVzz/h, for the isotope's tabulated quadrupole moment Q (Stone, IAEA, INDC(NDS)-0833, 2021). A site's number counts its element's sites in the structure's order.", "Our tests had no ²H. Where water or a CH₃, NH₃ or NH₄ group turns, a measured coupling is an average, and can be far smaller.", "Any hyperfine field from the 4f moments of Tb is left out.", "The remaining notes are on the crystal's structure and ground state.", "Tb is calculated as trivalent, with its 4f electrons held in the core, so their moment and levels are left out. Its PAW file is pslibrary's, regenerated with an added f projector that was set by agreement with VASP.", "Tb's filled 4f level can really lie above the anions' bands, and narrow the gap greatly.", "The gap in r²SCAN is usually too narrow, unless a real 4f level lies inside it."], "caution": "Some of these results are doubtful; see the notes after them.", "structure": {"cell": {"a": 10.377, "c": 3.968}, "sites": [["Tb", "3a", 0, 0, 0], ["H", "9b", 0.1614, 0.8386, 0.4752], ["C", "9b", 0.1797, 0.8203, 0.212], ["O", "9b", 0.1317, 0.8683, 0.9836], ["O", "9b", 0.2493, 0.7507, 0.1608]], "relaxed_in": "r²SCAN", "starting_structure": "a calculated one from the Materials Project"}, "values": {"sites": {"Tb": {"Vzz_1e21_V_per_m2": null}, "H": {"Vzz_1e21_V_per_m2": 2.38, "asymmetry": 0.06, "isotope": "2H", "quadrupole_coupling_size_MHz": 0.165, "highest_NQR_line_MHz": 0.126}, "C": {"Vzz_1e21_V_per_m2": 4.53, "asymmetry": 0.66}, "O1": {"Vzz_1e21_V_per_m2": -12.5, "asymmetry": 0.5, "Vzz_axis": "at 85° to its shortest bond (to C)", "isotope": "17O", "quadrupole_coupling_size_MHz": 7.71, "highest_NQR_line_MHz": 2.22}, "O2": {"Vzz_1e21_V_per_m2": -10.2, "asymmetry": 0.9, "Vzz_axis": "at 89° to its shortest bond (to C)", "isotope": "17O", "quadrupole_coupling_size_MHz": 6.32, "highest_NQR_line_MHz": 1.7}}}, "ground_state": {"method": "r²SCAN", "program": "our DFT code", "energy_above_hull_meV_per_atom": 128, "magnetic_order_without_4f_moments": "none"}, "notes_on_the_results": {"notes": ["In 10²¹ V/m², Vzz comes out as −1.02 (asymmetry 0.00) at Tb. That isn't given as a value, since the 4f electrons are frozen as a round shell, which leaves out their own gradient.", "By Löwdin's projections, O1's p orbital along the axis of Vzz holds 1.80 electrons, and the two across it 1.51 each on average; O2's p orbital along the axis of Vzz holds 1.78 electrons, and the two across it 1.52 each on average. These counts move charge from anions to cations, so they compare only between sites with like neighbours, and to about 0.03 electron. In our tests such counts followed large changes of a gradient, but not always those of about 10%.", "Where the asymmetry is near 1, Vzz's sign and axis say little."]}, "run_times": {"this_property": ["Our DFT code, r²SCAN single point with electric field gradients (13 atoms, 432 k-points): 14 s on 4 vCPUs (AMD EPYC).", "Our DFT code, r²SCAN single point (13 atoms, 432 k-points): 23 s on 4 vCPUs (AMD EPYC).", "Together these used 2.5 vCPU-minutes."]}}